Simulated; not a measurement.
{"formula": "Ca4AuBi2", "space_group": "R-3m", "property": "Mössbauer parameters", "of": {"nucleus": "197Au"}, "method": {"name": "r²SCAN+rVV10", "program": "dft", "known_error": "Those of linear gold(I) were 11 to 38% too small, and those of square-planar gold(III) up to 1.9 mm/s off, most of all where the measured one is near zero."}, "notes": ["Spin–orbit coupling is left out, which can move the gradients at and beside Au and Bi. In our tests it moved some heavy elements' by next to nothing, and Bi's in Bi₂Se₃ by over half.", "The line was fitted to shifts from −1.47 to +2.45 mm/s, so one outside that range may be further off."], "values": {"sites": {"Au": {"isomer_shift_mm_per_s": null, "quadrupole_splitting_mm_per_s": 0.02}}}, "structure": {"cell": {"a": 5.306, "c": 26.212}, "sites": [["Ca", "6c", 0, 0, 0.121], ["Ca", "6c", 0, 0, 0.3705], ["Au", "3a", 0, 0, 0], ["Bi", "6c", 0, 0, 0.2446]], "relaxed_in": "r²SCAN+rVV10", "starting_structure": "a calculated one from the Alexandria database"}, "ground_state": {"method": "r²SCAN+rVV10", "program": "dft", "energy_above_hull_meV_per_atom": 109, "magnetic_order": "none"}, "notes_on_the_results": {"notes": ["The parameters are for atoms at rest. Velocities are for the γ ray of 77.3 keV. The splitting has the sign of eQVzz, for the ground level's tabulated quadrupole moment Q of +547 mb (Stone, IAEA, INDC(NDS)-0833, 2021).", "At Au the isomer shift comes out as +7.45 mm/s.", "At Au, a coarser mesh of k-points changes the quadrupole splitting by 0.01 mm/s.", "So its gradient, in 10²¹ V/m², isn't given as a value: Vzz = +0.161 along c (towards a neighbouring Ca) and η = 0.", "By Löwdin's projections in the DFT code, Au's d orbitals hold 9.74 electrons, and dxy + dx²−y² − (dxz + dyz)/2 − dz² is 0.00, with z along the axis of Vzz. These counts move charge from anions to cations, so they compare only between sites with like neighbours, and to about 0.03 electron. A positive imbalance makes Vzz more positive, but uneven p orbitals, which aren't counted, often outweigh it.", "The isomer shift is against a source in Pt, from the density at the nucleus by a straight line that is fitted to the measured shifts of 12 sites. It misses those by nearly a fifth of their range, so the shift isn't given as a value.", "The remaining notes are on the crystal's structure and ground state.", "Spin–orbit coupling takes the ground state's density of states at the Fermi level from 0.50 to 0.61 per eV per atom."]}, "run_times": {"this_property": ["r²SCAN+rVV10 single point with electric field gradients (7 atoms, 2,048 k-points): 42 s on 4 vCPUs (AMD EPYC).", "r²SCAN+rVV10 single point with electric field gradients on a coarser k-mesh as a check (7 atoms, 864 k-points): 53 s on 4 vCPUs (Intel Xeon).", "r²SCAN+rVV10 single point (7 atoms, 500 k-points): 36 s on 4 vCPUs (Intel Xeon).", "Together these used 8.7 vCPU-minutes."]}}